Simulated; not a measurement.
{"property": "adsorption energy", "adsorbate": "GaCl3", "adsorbate_name": "gallium trichloride", "adsorbate_formula": "Cl3Ga", "surface": "TiN(111), with a full layer of NH in the places of the next N", "series": ["Adsorption of compounds of Ga on TiN(111), with a full layer of NH in the places of the next N, changing the ligands", "Adsorption of the compounds MCl3 on TiN(111), with a full layer of NH in the places of the next N, changing the central atom M"], "definition": "The energy of the slab with one adsorbate, less those of the relaxed clean slab and the free adsorbate, so that a negative one means binding. It has no zero-point, thermal or spin–orbit term.", "method": "Plane-wave PAW DFT, with a dipole correction and Gaussian smearing of 0.2 eV, extrapolated to none. r²SCAN+rVV10 relaxed the slabs at a cutoff of 570 eV with a shifted 2×2 mesh, and their energies are single points with a shifted 3×3 mesh. rev-vdW-DF2 and vdW-DF2 each relaxed the lowest structure and its references again, with no search of its own (so a looser form may be lower in it) and with the slab scaled to its own lattice, at 510 eV (570 for vdW-DF2). The free adsorbate is in a box, at Γ with 0.01 eV of smearing. The DFT code's cutoffs are the middle of a smooth edge, and its single points have its search for lower electronic states. The slab's runs have no spin.", "slab": "The slab was cut from the bulk crystal, with 7 atomic layers, of which 4 are Ti. The lowest 3 are held at the bulk's places. A held layer of O covers its back. Its cell has 48 Ti, 48 N, 12 H and 12 O, and one adsorbate on one side, which is 1.08 per nm².", "search": "The learned potential PET-MAD with D3 and another learned potential proposed poses from 208 starts and 48 further moves. DFT took a few steps in 9 trials, and went on to relax 4. The search was for the whole molecule, and didn't look for its reactions, whose products may lie much lower. Starts were put in contact, so a barrier may lie between the gas and a structure here.", "known_errors": "This sort of face wasn't checked against measurements. On others r²SCAN+rVV10 mostly bound small adsorbates too strongly, with mean errors of 23% for atoms, radicals and CO on bare metals, 31% for other molecules there and 41% on bare conducting compounds. Against the RPA on its own structures, on Cu, Ru, Mo and TiN, r²SCAN+rVV10 bound molecules more strongly by 0.42 eV on average (44%, in 38 cases), and atoms and radicals by 0.45 eV (12%, in 17). rev-vdW-DF2 did so by 21% and 13%. In 70 random cases, two searches that were at least as thorough as this one differed by over 0.05 eV in five (by up to 1.2 eV, or about 50%), and in a sixth only one of them found a minimum with the molecule whole. So a lower structure is missed in a few per cent or more. In 25 cases, 1.3 to 2 times the area moved the energy by 0.02 eV on average (1%), and 0.19 at most. On ten metallic faces two more held layers moved CO's and O's energies by 0.06 eV on average (2%), and by 0.13 at most.", "notes": ["The full, ordered layer is an idealised ending.", "The energies count from a single molecule, but its vapour can be largely dimers or larger clusters, from which it would bind less strongly."], "adsorption_energy_eV": {"r²SCAN+rVV10": -1.8, "rev-vdW-DF2": -1.56, "vdW-DF2": -1.2}, "agreement": "The 3 functionals agree on the sign. They span 0.60 eV, or 33% of r²SCAN+rVV10's value.", "log10_of_the_desorption_rate_per_s": {"about": "Only an estimate, which takes the binding energy for the barrier. Its prefactor of 1e16 per second is assumed, and could be off by two or three powers of ten. Each 0.1 eV of error in the energy is about another, and r²SCAN+rVV10 mostly binds too strongly, so the true rate is probably higher, and may lie outside the range. A reaction may come first.", "150 °C": {"r²SCAN+rVV10": -5, "range_over_the_functionals": [-5, 2]}, "300 °C": {"r²SCAN+rVV10": 0, "range_over_the_functionals": [0, 5]}}, "in_r²SCAN+rVV10": {"geometry": {"about": "A bond here is a distance within 0.4 Å of the sum of two covalent radii, or 0.3 Å with H.", "binding": "Its Ga is bonded to 1 N of the surface. It accepts 4 hydrogen bonds. Within the slab 1 Ti–H bond formed.", "bonds_to_the_surface": {"adsorbate Ga (which had bonds to 3 Cl) to surface N (which had bonds to 1 H and 3 Ti)": {"ang": [1.95], "bond_index_ICOBI": [0.66]}}, "hydrogen_bonds_ang": [{"surface N–H···Cl": 2.31}, {"surface N–H···Cl": 2.34}, {"surface N–H···Cl": 2.51}, {"surface N–H···Cl": 2.53}], "height_of_its_lowest_Ga_over_the_outermost_N_ang": 2.13, "its_most_changed_bonds_free_and_adsorbed_ang": {"Ga–Cl": [[2.1, 2.212], [2.1, 2.193], [2.1, 2.188]]}, "angles_free_and_adsorbed_deg": {"at its bonded Ga": [[120.0, 120.0, 120.0], [106.9, 107.6, 108.7]]}, "largest_move_in_the_slab_but_for_H_ang": {"N": 0.23}, "shortest_distance_to_its_periodic_images_ang": 7.45}, "parts_of_the_energy_eV": {"straining_the_slab": 1.14, "straining_the_adsorbate": 1.05, "joining_the_two_in_those_shapes": -3.99}, "rVV10's_term_within_the_whole_eV": -0.44, "bader_charges_e": {"net_on_the_adsorbate's_atoms": -0.21, "at_its_closest_bonds_before_and_after": {"adsorbate Ga (which had bonds to 3 Cl)": [1.61, 1.67], "surface N (which had bonds to 1 H and 3 Ti)": [-1.45, -1.57]}}, "dipole_of_the_free_adsorbate_debye": 0.0, "work_function_clean_and_covered_eV": [2.49, 4.92], "vibrations": {"about": "Harmonic and unscaled. The slab is fixed but for atoms bonded to the adsorbate (unless 6.5 or more times as heavy as their partner), so some modes are partly the slab's. The zero-point change is with all of it fixed. The adsorbed list has only modes with over 12% of their kinetic energy on the adsorbate, so it may lack the Ga–N stretching against the surface, in which mostly the slab's lighter atom moves. Modes against the surface are rough, and those under 100 cm⁻¹ aren't listed.", "free_per_cm": [464, 464, 378, 138, 125, 125], "adsorbed_per_cm": [366, 359, 340, 193, 150, 136, 124, 121, 117], "change_of_zero_point_energy_on_adsorption_eV": 0.03}, "structure": {"about": "In Å, from the slab's nearest atom, with z along the outward normal.", "cell_ang": [[10.347, 0.0, 0.0], [-5.174, 8.961, 0.0], [0.0, 0.0, 31.0]], "adsorbate": ["Ga 0.11 -0.31 1.92", "Cl -0.89 1.49 2.73", "Cl -0.95 -2.06 2.69", "Cl 2.15 -0.31 2.72"], "nearest_atoms_of_the_slab": ["N 0.00 0.00 0.00", "H -0.33 0.96 0.21", "H 2.66 -1.44 0.77", "H -0.04 -3.03 0.77", "H -2.50 -1.57 0.78", "H -2.51 1.49 0.78", "H 0.03 2.98 0.79", "H 2.62 1.40 0.78", "N 2.63 -1.50 -0.25", "N 0.05 -2.99 -0.24", "N -2.56 -1.52 -0.24", "N -2.54 1.48 -0.23", "N 0.04 2.96 -0.23", "H -2.54 -4.47 0.79", "N 2.64 1.49 -0.23", "Ti 0.91 -1.49 -1.27", "H 5.19 -0.01 0.79", "Ti -1.72 -0.04 -1.31", "Ti 0.97 1.52 -1.35", "H -2.54 4.44 0.78"]}}, "as_the_other_functionals_relaxed_it": {"rev-vdW-DF2": {"lattice_longer_by_percent": 0.1, "bond_from_its_Ga_to_N_ang": 1.97}, "vdW-DF2": {"lattice_longer_by_percent": 2.5, "bond_from_its_Ga_to_N_ang": 2.03}}, "orbital_levels_from_the_vacuum_eV": {"about": "An empty level within 1.2 eV of the vacuum is left out.", "r²SCAN+rVV10": {"free_adsorbate": {"highest_filled": -8.37, "lowest_empty": -2.71}}}, "runs_below": "They are those on the slab with its adsorbate, and any that ran out of memory. The references' had like inputs, and are left out with their warnings. The first steps were stopped after six on purpose, which the DFT code can call a failure.", "run_times": ["relaxations with a learned potential, and not DFT (124 atoms): 23 s on one shared H100.", "search for poses with the learned potential PET-MAD-S 1.6.0 and D3 (124 atoms): 1,237 s on 16 vCPUs (AMD EPYC).", "r²SCAN+rVV10 first steps from several poses in the DFT code, 3 runs (124 atoms): 290 to 1,075 s each on 8 vCPUs (AMD EPYC, Intel Xeon).", "r²SCAN+rVV10 relaxation, 3 runs (124 atoms): 188 to 663 s each on 8 vCPUs (AMD EPYC, Intel Xeon).", "r²SCAN+rVV10 forces at displaced structures, for vibrations, in the DFT code (124 atoms): 3,140 s on 8 vCPUs (Intel Xeon).", "run in the DFT code that needed more memory, 2 runs: 398 to 568 s each on 8 vCPUs (AMD EPYC).", "r²SCAN+rVV10 single point (124 atoms): 1,386 s on 16 vCPUs (Intel Xeon).", "r²SCAN+rVV10 single point (124 atoms): 431 s on 8 vCPUs (AMD EPYC).", "rev-vdW-DF2 relaxation (124 atoms): 274 s on 8 vCPUs (Intel Xeon).", "rev-vdW-DF2 single point (124 atoms): 177 s on 8 vCPUs (AMD EPYC).", "vdW-DF2 relaxation (124 atoms): 656 s on 8 vCPUs (Intel Xeon).", "vdW-DF2 single point (124 atoms): 72 s on 16 vCPUs (AMD EPYC)."]}